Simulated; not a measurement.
{"step": "Si–H → bare Si + H on a nearby anion", "site": "a dangling bond on Si, backed by two Si and one O", "place": "0.6 Å into the Si from interface 1, the upper (001) face of Si under SiO₂", "stack": "HfO₂/SiO₂ on Si(001)", "series": ["the step X–H → bare X + H on a nearby anion (X is the site's own atom), at the dangling bonds in a stack of HfO₂/SiO₂ on Si(001)", "X–H → bare X + H on a nearby anion (X is the site's own atom), at the dangling bond that H102 leaves in a stack of HfO₂/SiO₂ on Si(001), and in stacks of the same bonding, by the channel's share of Ge"], "model": "The clean cell has 289 atoms and is 10.9 × 10.9 Å in the plane. It repeats 16 Å of Si, 6 Å of amorphous SiO₂, 10 Å of amorphous HfO₂ and 6 Å of amorphous SiO₂, with no vacuum. The cell is a periodic stack of 16 Å of Si(001), at its own r²SCAN lattice in the plane, and 10 Å of amorphous HfO₂, of about 9.5 g/cm³, with 6 Å of amorphous SiO₂ between them on each side. The channel's two faces have 24 Si–O and 4 Si–H bonds, and 2 Si–Si between their own atoms. The film has just enough oxygen to close every shell. The learned potentials NEP89 and PET-MAD melted the film and cooled it over about 160 ps, with restraints that kept the faces' chosen bonds, the layers and a small dipole, and kept it from crystallising. It was chosen from several such quenches for a clean gap and a weak field in the channel, in r²SCAN. r²SCAN made and undid 24 defects in it, to let it settle, and relaxed its atoms and its period. A real interface has many local structures, and this is only one model.", "method": "Plane-wave PAW DFT in our DFT code, with waves that fade out about a cutoff of 510 eV and end at 561, the one k-point (¼, ¼, ¼) and 0.01 eV of Gaussian smearing. A model of springs sketched routes for this step, with its possible partners and the sides from which they meet. A learned potential followed those, and proposed 4 routes. The meta-GGA r²SCAN took a single point at each one's top, and relaxed the ends of each, with all atoms free in a fixed lattice. It ran a climbing-image nudged elastic band of five inner images on 2 of them, and the one with about the lowest top is given, with a preference for the named bonds and for low ends. The screened hybrid HSE06 then relaxed that route's ends and band again. The values in the double range-separated hybrid HISS are single points on HSE06's structures. The values in the GGA RPBE are single points on r²SCAN's structures. The periodic images of each stage's fitted dipole are removed by this study's own model of layered dielectrics. Every functional's start, top and end were solved with a search for lower electronic states. This is one step at one site of one model, and another mechanism can be lower. The energies have no vibrations, tunnelling or temperature.", "known_errors": "Against 10 measured activation energies of H₂'s reaction with dangling bonds and of the H's loss, with zero-point terms, HSE06 was 0.35 eV off on average (16% of their size). That missed our marks, but beat predicting no change between like cases. The others' mean misses were: HISS 0.36 eV (17%), r²SCAN 0.39 eV (18%). At the Si and Ge of a channel, its barriers counted from H₂ in the gas were on average 0.33 eV too low (21%), and its energies to free an H atom 0.48 eV too high (18%). Some of the measured barriers count from H₂ dissolved in the oxide, which could move that first error by 0.1 eV (6%) either way. Those are all in Si, SiGe, SiC or SiO₂, and no other material's, passivant's or step's energy was checked. In 162 cases drawn at random, a wider search from another seed found a top over 0.1 eV lower in r²SCAN for 11, by up to 1.05 eV (65% of its barrier). In 124 cases, VASP's r²SCAN barrier on the same structures differed by 0.01 eV on average (0.9%).", "notes": ["In r²SCAN another route's end, with the products placed otherwise, lies 0.75 eV under this one's, so the barrier from there is that much higher."], "conventions": "The reaction energy is the end's less the start's. Each is this route's own local minimum, with the reactants or the products side by side, and their lowest form can lie well under it. Atoms keep their numbers in the clean stack, but for added ones and the site's own H, which follow those, and z runs across the layers. Each near atom is given in one periodic image, so a bond may cross the cell's edge. An IAO charge is an atom's charge in our DFT code's intrinsic atomic orbitals.", "bonds_in_HSE06": {"broken": ["Si91–H290"], "formed": ["O205–H290"]}, "barrier_eV": {"HSE06": 3.28, "HISS": 3.52, "r²SCAN": 3.32, "RPBE": 3.05}, "reverse_barrier_eV": {"HSE06": 0.14, "HISS": 0.1, "r²SCAN": 0.18, "RPBE": 0.23}, "reaction_energy_eV": {"HSE06": 3.14, "HISS": 3.42, "r²SCAN": 3.14, "RPBE": 2.82}, "agreement_of_the_functionals": {"spread_of_the_barrier": "0.47 eV, or 14% of HSE06's barrier", "all_give_the_reaction_energy_one_sign": true}, "paths": {"HSE06": {"distance_along_it_angstrom": [0.0, 1.02, 2.12, 3.08, 4.34, 5.2, 5.93], "uncorrected_energy_eV": [0.0, 0.36, 3.14, 3.21, 3.36, 3.3, 3.26], "lengths_angstrom": {"Si91–H290": [1.48, 1.5, 2.24, 2.93, 4.09, 4.81, 5.2], "O205–H290": [3.25, 2.53, 1.2, 1.0, 0.97, 0.97, 0.98]}}, "r²SCAN": {"distance_along_it_angstrom": [0.0, 0.91, 1.92, 2.95, 3.96, 4.77, 5.71], "uncorrected_energy_eV": [0.0, 0.33, 3.0, 3.28, 3.39, 3.34, 3.26], "lengths_angstrom": {"Si91–H290": [1.48, 1.5, 2.17, 3.09, 4.01, 4.71, 5.24], "O205–H290": [3.24, 2.54, 1.34, 0.99, 0.97, 0.97, 0.99]}}}, "hydrogen's_vibrations_in_r²SCAN": {"moving_atoms_with_all_others_held": ["H290"], "harmonic_modes_per_cm": {"start": [682, 792, 2188], "top": ["70i", 1196, 3568], "end": [613, 1277, 3175]}, "zero_point_energy_to_add_eV": {"barrier": {"H": 0.068, "D": 0.048}, "reverse_barrier": {"H": -0.019, "D": -0.013}, "reaction_energy": {"H": 0.087, "D": 0.062}}}, "rates": {"about": "Estimates as (kT/h) exp(−barrier/kT), with any zero-point term above, and with no entropy or tunnelling. They are for atoms that already lie as at that end, so the supply of a reactant isn't in them. A barrier under 0.15 eV has none, nor has a path with no top between its ends, or an end that is held or that lies over a dip. The isotope ratio is from the harmonic partition functions of the modes above. An error of 0.1 eV is a factor of 18 at 125 °C, and of 6 at 400 °C.", "forward at 125 °C": {"log10_per_second": {"HSE06": -29.5, "HISS": -32.5, "r²SCAN": -30.0, "RPBE": -26.5}, "spread_in_decades": 6.0, "rate_over_that_with_D_for_every_moving_H": 0.7}, "forward at 400 °C": {"log10_per_second": {"HSE06": -11.9, "HISS": -13.7, "r²SCAN": -12.2, "RPBE": -10.2}, "spread_in_decades": 3.5, "rate_over_that_with_D_for_every_moving_H": 0.9}, "reverse at 125 °C": {"log10_per_second": {"r²SCAN": 10.9, "RPBE": 10.2}, "spread_in_decades": 0.7, "rate_over_that_with_D_for_every_moving_H": 1.3}, "reverse at 400 °C": {"log10_per_second": {"r²SCAN": 11.9, "RPBE": 11.6}, "spread_in_decades": 0.3, "rate_over_that_with_D_for_every_moving_H": 1.3}}, "electrons_in_HSE06": {"gap of Si, eV": 1.13, "start": {"iao_charges": {"H290": -0.1, "Si91": 0.67, "O205": -0.92}}, "top": {"iao_charges": {"H290": 0.46, "Si91": 0.12, "O205": -0.75}, "localised orbitals over the valence edge of Si": [{"eV": 0.69, "spin": "both", "filling": 1.0, "largest_shares": {"Si91": 0.43, "Si88": 0.09, "Si81": 0.08}}]}, "end": {"iao_charges": {"H290": 0.44, "Si91": 0.13, "O205": -0.75}, "localised orbitals over the valence edge of Si": [{"eV": 0.8, "spin": "both", "filling": 1.0, "largest_shares": {"Si91": 0.43, "Si88": 0.09, "Si81": 0.09}}]}}, "ends_in_HSE06": {"start": [{"atom": "H290", "bonds_angstrom": {"Si91": 1.478}}, {"atom": "Si91", "bonds_angstrom": {"H290": 1.478, "O97": 1.66, "Si81": 2.312, "Si88": 2.326}, "bond_angles_degrees": [107.4, 107.4, 108.1, 109.7, 111.2, 113.1]}, {"atom": "O205", "bonds_angstrom": {"Si275": 1.616, "Si175": 1.616}, "bond_angles_degrees": [146.4]}], "end": [{"atom": "H290", "bonds_angstrom": {"O205": 0.984}}, {"atom": "Si91", "bonds_angstrom": {"O97": 1.745, "Si81": 2.343, "Si88": 2.356}, "bond_angles_degrees": [99.9, 100.5, 102.0]}, {"atom": "O205", "bonds_angstrom": {"H290": 0.984, "Si175": 1.774, "Si275": 1.777}, "bond_angles_degrees": [109.0, 109.4, 138.4]}]}, "near_atoms_in_HSE06_angstrom": {"start": {"H290": [-0.19, -1.76, -2.5], "O205": [-0.67, 0.7, -0.43], "Si175": [-2.11, -0.04, -0.46], "Si275": [0.28, 1.81, -1.12], "O129": [-1.86, -1.63, -0.65], "O103": [1.49, 1.11, -1.97], "O214": [0.95, 2.71, 0.04], "O242": [-2.87, 0.21, 0.98], "Si217": [-1.41, -3.05, 0.0], "O107": [-2.99, 0.54, -1.7], "O100": [-0.69, 2.69, -2.09], "O264": [0.54, 0.16, 3.52], "O163": [-1.55, 1.4, 2.98], "O272": [0.05, -3.56, -0.57], "Si269": [-2.7, 0.44, 2.58], "Si91": [-0.97, -2.38, -3.59], "Si119": [1.57, -4.17, -0.7], "O262": [-2.78, 3.59, 1.82], "O97": [-2.06, -3.48, -2.99], "Si88": [-2.17, -0.74, -4.72], "O101": [2.02, -4.23, -2.25], "Si81": [0.52, -3.52, -4.95], "Si94": [-3.18, -4.59, -3.47], "Si80": [-3.56, -2.1, -6.08]}, "top, those over 0.1 Å from the start": {"H290": [0.0, 0.0, 0.0], "O205": [-0.59, 0.62, -0.45], "Si175": [-2.22, -0.1, -0.49], "Si275": [0.36, 1.92, -1.2], "Si91": [-0.84, -2.25, -3.31], "O97": [-2.05, -3.44, -2.9], "Si88": [-2.1, -0.84, -4.71], "Si81": [0.44, -3.46, -4.87]}, "end, those over 0.1 Å from the start": {"H290": [-0.63, 1.01, 0.74], "O205": [-0.74, 0.83, -0.22], "Si175": [-2.23, -0.09, -0.47], "Si275": [0.32, 1.91, -1.15], "O242": [-2.98, 0.18, 0.96], "O163": [-1.41, 1.33, 2.71], "Si91": [-0.84, -2.25, -3.31], "O97": [-2.06, -3.43, -2.9], "Si88": [-2.11, -0.84, -4.72], "Si81": [0.43, -3.46, -4.86]}}, "other_routes_in_r²SCAN": ["Its end relaxed to the start's bonds, or most of the way.", "Its top lies 0.16 eV over the given one's."], "run_times": ["r²SCAN relaxation in our DFT code (289 atoms): 156 s on 16 vCPUs (AMD EPYC).", "r²SCAN single point with a search for lower states in our DFT code (289 atoms): 184 s on 32 vCPUs (AMD EPYC).", "sketches of the reaction's routes from a model of springs: 3 s on 2 vCPUs (AMD EPYC).", "searches for saddles and their ends with a learned potential, and not DFT (289 atoms): 20 s on one shared H100.", "r²SCAN single point in our DFT code, 4 runs (289 atoms): 75 to 137 s each on 16 vCPUs (AMD EPYC, Intel Xeon, Intel Xeon 6975P-C).", "r²SCAN relaxation of a reaction's end in our DFT code, 8 runs (289 atoms): 127 to 872 s each on 16 vCPUs (AMD EPYC, Intel Xeon).", "r²SCAN elastic band in our DFT code, 2 runs (289 atoms): 975 to 1,471 s each on 32 vCPUs (AMD EPYC 9755, Intel Xeon).", "r²SCAN single point with a search for lower states in our DFT code, 3 runs (289 atoms): 20 to 35 s each on one H100.", "HSE06 relaxation in our DFT code (289 atoms): 481 s on 32 vCPUs (AMD EPYC).", "HSE06 single point with a search for lower states in our DFT code, 4 runs (289 atoms): 74 to 76 s each on one H100.", "HSE06 relaxation of a reaction's end in our DFT code, 2 runs (289 atoms): 23 to 33 s each on one H100.", "HSE06 elastic band in our DFT code (289 atoms): 175 s on one H100.", "HISS single point with a search for lower states in our DFT code, 3 runs (289 atoms): 94 to 103 s each on one H100.", "HISS single point with a search for lower states in our DFT code (289 atoms): 100 s on one H200.", "RPBE single point with a search for lower states in our DFT code, 3 runs (289 atoms): 13 to 17 s each on one H100.", "RPBE single point with a search for lower states in our DFT code (289 atoms): 114 s on 32 vCPUs (AMD EPYC).", "r²SCAN displacements of hydrogen in our DFT code, 3 runs (289 atoms): 343 to 491 s each on 16 vCPUs (AMD EPYC, AMD EPYC 9755)."]}